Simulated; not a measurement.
{"property": "binding energies and charge levels of a defect pair", "host": "β-Ga₂O₃", "formula": "Ga2O3", "space_group": "C2/m", "defect": "F on a site of O next to Si on a site of Ga", "symbol": "F_O–Si_Ga", "method": "The defects' values and the gaps are calculated by DFT, and not measured. The main ones are the hybrid HSE06's, with PBE0's and r²SCAN's beside them where those were obtained. The program is the DFT code, a plane-wave PAW code, at 420 eV, with one mean-value k-point in each supercell. In every functional the cell is held at r²SCAN's lattice, and the host's sites and the distances between them are r²SCAN's. At each charge r²SCAN relaxed many starts in the small cell (sites, bonds made or broken, spins and random moves), and the best of those in the main cell. HSE06 then relaxed the best few at the charges that might be stable, with further starts where a carrier might settle on one atom. PBE0, whose gap is wider, relaxed HSE06's lowest states again. Charged cells have Kumagai and Oba's correction (Phys. Rev. B 89, 195205), by our own code, with the static permittivity. Band edges are the perfect crystal's in the same functional, a hybrid's from a coarse mesh plus r²SCAN's change to a fine one, and they aren't shifted to the measured gap. As a check of the size, r²SCAN's lowest structures were relaxed again in the large cell. There is no spin–orbit coupling, dispersion term or vibrational energy. Each run's spin is collinear and fixed. Open shells with no net spin were tried only on dangling bonds in a covalent crystal, or where some moments had turned over by themselves. Holes on separate anions were mostly tried only with parallel spins, so their net spin is undecided.", "known_error": "Against 60 measured levels of pairs, most of them in Si and none a deep one in an oxide, this method's HSE06 missed by 0.09 eV on average and by at most 0.42, so close levels or spins may be in the wrong order, and 14 of the 60 came out metastable or at or beyond a band's edge. Against 18 measured binding energies HSE06 missed by 0.21 eV on average and by at most 0.74, nearly always binding too strongly. Other functionals' values weren't checked against measurements. Levels in wide-gap oxides and nitrides are probably less sure, since they move with the share of exact exchange. The large cell moved about 95% of r²SCAN's levels and bindings by 0.09 eV or less, though it tends to move a layered host's further. Searching 61 defects again, with three times the random moves, found a lower state in HSE06 for 5 of them, by 0.2 to 0.5 eV, and at 7 of 183 stable charges.", "definitions": "The two parts are nearest neighbours of their kinds of site, except where an atom has left its site and joins them, and an interstitial lies beside its partner or on an atom beside it. A binding energy is the separate parts' energy less the pair's, so it's positive where they attract. At a fixed charge the parts share it in the cheapest way that their counted states allow, which may leave a hole (h⁺) or an electron (e⁻) to the crystal. At a given Fermi level each has its own stable charge, and electrons come and go at that level. A neutral defect is the lowest of its neutral state and its charged ones with their carriers given to the crystal, at the band's edge or self-trapped. Each charge has the lowest sites, shape and spin that were found for it, so a level may join states on unlike sites. Levels are thermodynamic. Stable charges, structures and unlabelled values are HSE06's. A level at or just beyond an edge is of a localised state, and may lie inside the real gap, above all where HSE06's is too narrow. Another functional's values are for the same charges, from its own valence band, and may lie outside its own gap. They're left out where no such state was obtained in it, or its lowest isn't counted. A state isn't counted if a carrier has over 30% of its weight spread on the far half of the atoms, so shallow, hydrogen-like levels are missing, and such a donor or acceptor shows as charged across the gap. Nor is one in which the host breaks down at an extreme charge, by joining its anions with more holes than the parts bring or by further atoms leaving their sites, though most that have a milder charge's shape do count, as do most pairs with v_O at +2. Such states weren't searched in full. A state's energy is its cell's less the perfect cell's, with its electrons exchanged at the valence band's top and no reservoir for its atoms. Its nearest atoms are in Å from its middle. An atom's moment is the spin in its share of the cell, which can be a neighbour's dangling bond's. A small v is a vacancy.", "notes_with_values_in_HSE06_unless_they_name_another_method": ["Some of these results are doubtful; see the notes after them."], "band_gap_eV": {"HSE06": 4.18, "PBE0": 4.9, "r2SCAN": 3.03}, "binding_energies": {"at_fixed_charge": [{"reaction": "F_O(+1) + Si_Ga(+1) → F_O–Si_Ga(+2)", "binding_eV": {"HSE06": -0.72, "PBE0": -0.73, "r2SCAN": -0.75, "r2SCAN_in_the_large_cell": -0.76}}], "by_fermi_level_in_HSE06": [{"fermi_level": "the host's own trapped hole's", "reaction": "F_O(+1) + Si_Ga(+1) → F_O–Si_Ga(+2)", "binding_eV": {"HSE06": -0.72}}, {"fermi_level": "mid-gap", "reaction": "F_O(+1) + Si_Ga(+1) → F_O–Si_Ga(+2)", "binding_eV": {"HSE06": -0.72}}, {"fermi_level": "the conduction band's bottom", "reaction": "F_O(+1) + Si_Ga(+1) → F_O–Si_Ga(+2)", "binding_eV": {"HSE06": -0.72}}], "between_neutral_defects_in_HSE06": {"binding_eV": {"HSE06": -0.72}, "with_their_carriers_in_the_crystal": ["F_O–Si_Ga(+2)", "F_O(+1)", "Si_Ga(+1)"]}, "further_apart_in_r2SCAN": {"charge": 2, "about": "Some pairings beyond nearest neighbours, on the nearest pair's kinds of site, each relaxed once at its spin, with no search. A negative energy means that it's bound more strongly.", "pairings": [{"sites_apart_Å": 3.3, "energy_above_the_nearest_pair_eV": {"r2SCAN": -0.47}}, {"sites_apart_Å": 3.3, "energy_above_the_nearest_pair_eV": {"r2SCAN": -0.38}}, {"sites_apart_Å": 3.55, "energy_above_the_nearest_pair_eV": {"r2SCAN": -0.39}}, {"sites_apart_Å": 4.29, "energy_above_the_nearest_pair_eV": {"r2SCAN": -0.3}}, {"sites_apart_Å": 4.49, "energy_above_the_nearest_pair_eV": {"r2SCAN": -0.42}}]}}, "stable_charges_in_HSE06": [2], "charge_transition_levels": [], "levels_at_or_just_beyond_an_edge_in_HSE06": [{"transition": "(+2/0)", "above_valence_band_eV": {"HSE06": 4.33, "PBE0": 4.72, "r2SCAN": 3.45, "r2SCAN_in_the_large_cell": 3.45}, "below_conduction_band_in_HSE06_eV": -0.15, "below_conduction_band_in_PBE0_eV": 0.18}], "parts_alone": {"F_O": {"stable_charges_in_HSE06": [1], "charge_transition_levels": []}, "Si_Ga": {"stable_charges_in_HSE06": [1], "charge_transition_levels": []}}, "states": [{"method": "HSE06", "charge": 2, "stable_for_fermi_levels_eV": [0.0, 4.18], "net_spin_μB": 0, "structure": "One F lies 0.42 Å from a 3-fold site of O, with 1 Si at 1.64 Å, 2 Ga at 2.47 to 2.48 Å and 9 O at 2.55 to 3.01 Å. One Si lies on a 4-fold site of Ga, with 3 O at 1.62 Å and 1 F at 1.64 Å. Those two atoms are 1.64 Å apart.", "energy_eV": {"HSE06": 2898.311}, "of_which_Kumagai_Oba_correction_eV": 0.505, "nearest_atoms": ["F 0.28 0.00 0.77", "Si -0.28 0.00 -0.77", "O 0.97 0.00 -1.80", "O -1.14 1.37 -0.84", "O -1.14 -1.37 -0.85", "Ga -0.20 -1.66 2.53", "Ga -0.20 1.67 2.54"], "next_state_found": {"method": "HSE06", "higher_by_eV": {"HSE06": 0.06}, "net_spin_μB": 0, "structure": "One F lies 0.48 Å from a 4-fold site of O, with 1 Si at 1.65 Å, 3 Ga at 2.36 to 2.59 Å and 8 O at 2.52 to 2.96 Å. One Si lies on a 4-fold site of Ga, with 3 O at 1.60 to 1.62 Å and 1 F at 1.65 Å. Those two atoms are 1.65 Å apart."}}, {"method": "HSE06", "charge": 1, "stable_for_fermi_levels_eV": null, "net_spin_μB": 1, "structure": "One F lies 0.47 Å from a 3-fold site of O, with 1 Si at 1.71 Å, 2 Ga at 2.19 Å and 5 O at 2.46 to 2.70 Å. One Si lies on a 6-fold site of Ga, with 1 F at 1.71 Å and 5 O at 1.73 to 1.91 Å. Those two atoms are 1.71 Å apart. Its largest moments, in μB, are 0.25 on Ga, 0.25 on Ga and 0.10 on F.", "energy_eV": {"HSE06": 2903.69}, "of_which_Kumagai_Oba_correction_eV": 0.124}, {"method": "HSE06", "charge": 0, "stable_for_fermi_levels_eV": null, "net_spin_μB": 0, "structure": "One F lies 0.92 Å from a 6-fold site of Ga, with 1 Si at 1.57 Å, 7 O at 2.40 to 3.06 Å and 4 Ga at 2.55 to 2.99 Å. One Si lies 0.71 Å from a 6-fold site of Ga, with 1 F at 1.57 Å and 3 O at 1.63 Å. A 3-fold site of O is empty, 1.15 Å from the F and 2.44 Å from the Si. Those two atoms are 1.57 Å apart. Of the host's other atoms, these have drawn together: Ga–Ga from 3.04 to 2.44 Å.", "energy_eV": {"HSE06": 2906.969}, "of_which_Kumagai_Oba_correction_eV": 0}], "search": {"charges_tried": [-2, -1, 0, 1, 2], "r2SCAN_relaxations_in_the_small_cell": 335, "r2SCAN_relaxations_in_the_main_cell": 24, "HSE06_relaxations": 6}, "host_crystal": {"lattice": "relaxed in r²SCAN", "primitive_cell_Å": ["0.0000 3.0389 0.0000", "-1.3883 0.0000 5.6397", "6.1273 -1.5195 0.0024"], "atoms_Å": ["Ga 0.7000 0.0000 1.6630", "Ga 4.0390 1.5195 3.9792", "Ga 3.9246 0.0000 1.0480", "Ga 0.8144 1.5195 4.5941", "O 1.1667 0.0000 3.4363", "O 3.5723 1.5195 2.2059", "O 2.0360 0.0000 0.3591", "O 2.7030 1.5195 5.2830", "O 5.0319 0.0000 4.2674", "O -0.2929 1.5195 1.3748"], "static_permittivity_in_r2SCAN_xx_yy_zz": [10.2, 10.4, 12.2], "supercells": {"small": {"atoms": 80, "nearest_image_Å": 9.5}, "main": {"atoms": 170, "nearest_image_Å": 12.6, "matrix": [[-2, -2, -1], [-4, 1, 0], [1, -1, -2]], "k_point": [0.23, -0.188, -0.083]}, "large": {"atoms": 340, "nearest_image_Å": 16.3}}}, "notes_on_the_results": {"notes_with_values_in_HSE06_unless_they_name_another_method": ["F_O–Si_Ga(0) has rearranged so that the F lies 0.92 Å from a site of Ga, so its binding and levels aren't those of a plain pair on nearest sites.", "In HSE06 the host traps a hole by itself, 0.24 eV from the band's edge, so a further one that a defect holds no more than 0.05 eV deeper isn't counted."]}, "run_times": ["search of many r²SCAN relaxations, four at a time, in the small cell, 9 runs (80 atoms): 773 to 1,830 s each on 16 vCPUs (AMD EPYC).", "r²SCAN relaxation, in the main cell, 30 runs: 52 to 242 s each on 8 vCPUs (AMD EPYC).", "HSE06 band edges, in the primitive cell (10 atoms): 16 s on 32 vCPUs (AMD EPYC).", "r²SCAN band edges, in the primitive cell, 2 runs (10 atoms): 4 to 44 s each on 32 vCPUs (AMD EPYC).", "HSE06 relaxation, in the main cell, 7 runs: 6 to 16 s each on one H100.", "r²SCAN relaxation, in the large cell: 58 s on 32 vCPUs (AMD EPYC).", "r²SCAN relaxation, in the large cell, 2 runs: 7 s each on one H100.", "PBE0 relaxation, in the main cell, 3 runs: 6 to 7 s each on one H100.", "PBE0 band edges, in the primitive cell (10 atoms): 13 s on 32 vCPUs (AMD EPYC)."]}